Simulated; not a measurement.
{"material": "amorphous SiO₂/largely crystalline HfO₂ with an oxide layer of 50% Ca and 50% Zr", "family": "dipole layers between amorphous silica and largely crystalline hafnia", "design": {"dopant": "Zr", "codopant": "Ca", "share": 50}, "added_cations_1e14_per_cm2": {"Ca": 3.63, "Zr": 3.63}, "method": "Learned potentials made this structure. NEP89 quenched the two films, and PET-MAD relaxed them, and then, with every mass set to 25 u, melted the middle of the stack at 5000 K, held it at 3200 K for 4.5 ps, cooled it to 1400 K in 9 ps and then to 100 K, and relaxed it. r²SCAN at 500 eV (PAW, Γ point, dipole correction) then relaxed it for up to 12 steps, towards 0.12 eV/Å. Atoms tagged 0 stayed where the potentials put them, and those tagged 2 moved as one body. The undoped stacks' and crystalline oxides' values were calculated beforehand in the DFT code, with the same PAW files. A threshold shift is the vacuum step of a blank, which is the same stack with a layer of HfO₂, less this stack's.", "check_against_measurements": "This method missed its check: for six elements, differences between mean shifts were 0.32 V off, where 0.25 was allowed and predicting no change gives 0.44. That supports a large change's direction, and not its size. The other quantities are unchecked. No measured shift was compared for Ca. No measured shift was compared for Zr.", "limits": "There is no silicon channel, gate metal or fixed charge, and the layer was put at the interface by hand. The potentials have no explicit long-range electrostatics. PET-MAD's energies favour large dipoles more than r²SCAN's do, so it probably exaggerates differences between layers. The slab's free faces can set its gap. The melt's height is fixed by an assumed volume for each oxide, which the added thickness mostly repeats.", "note": "This is one small glass. Its step scatters from glass to glass by 0.6 to 1.2 V, depending on the layer, so only the mean of many is a prediction. A state's shares are as the DFT code divides it among the atoms, and another division would give other shares.", "zero_of_the_shifts": "The blank only adds HfO₂ to HfO₂, which should shift nothing, yet its vacuum step lies 0.26 ± 0.05 V from that of the stack with no layer, for an unknown cause. So the zero of these shifts is unsure by about that much, and those from the blank were mostly more negative than the measured ones.", "threshold_shift_of_all_cells_V": {"mean": -0.482, "standard_error": 0.075, "cells": 127, "mean_from_the_stack_with_no_layer": -0.213}, "r2SCAN": {"vacuum_step_hafnia_less_silica_eV": -0.724, "slab_gap_eV": 4.103, "highest_filled_state_shares": {"O": 0.93, "Si": 0.0, "Hf": 0.04, "Zr": 0.0, "Ca": 0.02}, "lowest_empty_state_shares": {"O": 0.36, "Si": 0.01, "Hf": 0.26, "Zr": 0.35, "Ca": 0.01}, "threshold_shift_V": -0.903, "largest_force_left_eV_per_angstrom": 0.28, "dopants": {"Ca": {"effective_coordination_number": 4.77, "oxygen_bond_angstrom": 2.334, "share_of_its_oxygens_on_Si": 0.37, "share_of_its_oxygens_on_Hf": 0.58}, "Zr": {"effective_coordination_number": 5.25, "oxygen_bond_angstrom": 2.066, "share_of_its_oxygens_on_Si": 0.16, "share_of_its_oxygens_on_Hf": 0.74}}, "Si_O_Si_bridges": 45, "oxygens_on_one_Si": 6, "O_O_bonds": 0}, "structure_from_the_learned_potentials": {"cell_angstrom": [10.5, 10.5, 29.0], "elements": "O O O Si O Si Si Si O O O O O O Si O Si Si O O O O O O Si O Si O O Si Si Si O Si O O O Si Si O O O O O O O O Si O O O Si O Si O O O O O O Si O Si O Si O Si O Si O Si O O O O O O O Hf O O O O O O Hf Hf Hf O Hf O Hf O O Hf O O O O O O O O O O Hf O O Hf O O O O Hf O Hf Hf O O O O Hf O Hf O O Hf O O O Hf Hf O O Hf Hf Hf Hf O Hf Hf O O Hf Zr O O Ca O O O O O O Ca Zr O O Ca Ca O O Zr Zr", "tags": "10100011111111100111100011000101010111110011101110101110000000100111000011211211212212221111122212121121122211221111222221211221111121222221222111111111111111111111", "positions_angstrom": [[8.276, 7.757, 12.498], [4.009, 0.845, 5.871], [0.793, 1.767, 12.603], [4.506, 9.771, 5.986], [3.148, 3.468, 6.338], [2.521, 4.906, 6.935], [3.396, 4.932, 9.875], [9.153, 2.97, 9.379], [8.978, 0.864, 11.749], [10.007, 6.215, 11.176], [9.234, 3.337, 12.638], [0.738, 9.804, 11.838], [2.222, 5.718, 10.594], [6.455, 8.587, 14.335], [5.353, 1.824, 12.49], [4.399, 2.02, 8.231], [7.486, 9.611, 6.178], [4.011, 2.09, 9.825], [4.978, 0.212, 12.413], [3.376, 0.663, 10.285], [9.9, 10.367, 13.995], [7.993, 0.663, 6.036], [10.472, 0.589, 6.421], [8.596, 8.468, 5.763], [8.208, 2.301, 11.905], [7.494, 6.291, 10.396], [9.773, 7.464, 6.319], [3.448, 8.718, 5.275], [9.188, 4.302, 8.449], [4.317, 10.066, 11.042], [3.411, 1.947, 6.934], [6.831, 7.384, 13.229], [0.634, 7.739, 5.43], [0.287, 3.204, 11.962], [2.069, 1.305, 7.592], [3.31, 8.96, 11.672], [0.627, 7.721, 20.083], [10.329, 0.442, 12.548], [1.075, 6.677, 11.109], [7.904, 2.875, 10.417], [2.666, 6.396, 6.227], [0.243, 10.16, 8.816], [9.064, 8.473, 10.124], [3.064, 3.361, 10.1], [1.048, 4.427, 12.561], [9.349, 5.873, 6.246], [5.768, 7.407, 11.899], [1.913, 8.925, 12.532], [1.116, 7.887, 10.002], [8.902, 1.745, 8.315], [5.524, 9.706, 10.001], [9.834, 4.478, 6.96], [4.857, 5.42, 10.404], [8.693, 7.182, 11.041], [10.491, 2.978, 10.34], [1.863, 9.152, 7.115], [10.144, 7.732, 7.896], [6.03, 9.548, 5.405], [9.42, 3.087, 6.155], [0.948, 4.583, 7.109], [9.185, 1.55, 6.714], [3.348, 5.159, 8.292], [5.902, 6.665, 10.411], [7.209, 9.273, 7.74], [2.166, 7.961, 6.001], [5.177, 2.33, 10.953], [10.404, 8.62, 9.219], [7.028, 5.999, 13.969], [1.078, 0.036, 7.476], [4.611, 9.432, 7.584], [5.838, 8.989, 8.538], [5.655, 7.423, 8.927], [3.023, 0.881, 19.817], [0.629, 7.779, 15.994], [1.683, 4.298, 23.673], [3.156, 4.356, 19.885], [5.99, 6.137, 18.079], [4.122, 0.789, 23.722], [10.138, 0.927, 18.125], [5.868, 4.305, 20.001], [1.718, 2.552, 21.716], [8.315, 4.171, 19.691], [1.682, 0.798, 23.669], [6.935, 7.793, 23.673], [0.543, 0.894, 19.975], [5.56, 4.292, 22.199], [0.311, 4.295, 22.197], [8.228, 6.042, 23.297], [0.569, 4.352, 20.038], [7.359, 2.385, 19.505], [6.22, 9.33, 17.693], [9.832, 7.699, 17.854], [8.418, 7.704, 16.359], [4.125, 4.291, 23.723], [5.559, 0.791, 22.2], [9.372, 0.794, 23.725], [2.136, 9.433, 14.067], [1.72, 9.543, 21.715], [5.973, 2.353, 18.024], [9.375, 4.293, 23.723], [9.206, 10.098, 16.728], [0.605, 9.42, 18.169], [9.691, 2.546, 21.907], [3.877, 7.764, 16.213], [4.223, 1.016, 16.228], [8.226, 9.541, 23.299], [9.696, 9.546, 21.909], [4.443, 2.541, 21.91], [7.116, 9.501, 19.633], [0.784, 2.771, 17.998], [6.97, 6.044, 21.714], [9.694, 6.044, 21.904], [0.786, 6.092, 17.919], [1.928, 6.026, 19.653], [5.841, 7.829, 20.03], [9.76, 4.226, 18.075], [8.225, 2.543, 23.3], [4.444, 9.54, 21.907], [6.971, 9.538, 21.716], [6.934, 4.295, 23.67], [1.684, 7.792, 23.667], [4.427, 0.895, 18.37], [1.72, 6.04, 21.711], [7.429, 9.424, 16.015], [1.056, 0.859, 16.422], [4.445, 6.041, 21.907], [0.308, 0.797, 22.2], [5.796, 0.711, 19.998], [8.75, 5.997, 18.217], [3.14, 7.719, 19.701], [1.988, 9.47, 19.62], [1.989, 2.697, 19.644], [9.376, 7.791, 23.72], [8.426, 8.059, 19.388], [0.311, 7.792, 22.195], [5.563, 7.79, 22.2], [2.975, 6.04, 23.295], [2.974, 2.543, 23.298], [4.124, 7.79, 23.724], [7.314, 6.042, 19.617], [2.976, 9.54, 23.297], [6.968, 2.542, 21.717], [6.931, 0.792, 23.67], [4.556, 7.758, 18.191], [2.201, 6.5, 16.315], [3.4, 2.683, 18.037], [4.62, 2.373, 13.813], [4.322, 9.582, 14.778], [3.38, 5.934, 17.958], [6.9, 0.769, 15.452], [3.568, 9.58, 18.188], [8.755, 2.433, 17.948], [1.437, 7.36, 12.559], [8.388, 0.545, 19.447], [2.194, 2.723, 16.01], [5.637, 2.262, 15.618], [1.855, 4.903, 15.376], [6.91, 2.123, 12.823], [7.303, 5.66, 16.115], [10.196, 5.176, 14.173], [9.358, 4.508, 16.154], [5.359, 4.143, 16.318], [4.723, 4.307, 18.324], [0.503, 9.768, 15.516]]}, "structure_after_r2SCAN": {"cell_angstrom": [10.5, 10.5, 29.0], "elements": "O O O Si O Si Si Si O O O O O O Si O Si Si O O O O O O Si O Si O O Si Si Si O Si O O O Si Si O O O O O O O O Si O O O Si O Si O O O O O O Si O Si O Si O Si O Si O Si O O O O O O O Hf O O O O O O Hf Hf Hf O Hf O Hf O O Hf O O O O O O O O O O Hf O O Hf O O O O Hf O Hf Hf O O O O Hf O Hf O O Hf O O O Hf Hf O O Hf Hf Hf Hf O Hf Hf O O Hf Zr O O Ca O O O O O O Ca Zr O O Ca Ca O O Zr Zr", "tags": "10100011111111100111100011000101010111110011101110101110000000100111000011211211212212221111122212121121122211221111222221211221111121222221222111111111111111111111", "positions_angstrom": [[8.453, 7.416, 12.44], [4.009, 0.845, 5.871], [0.676, 1.685, 12.685], [4.506, 9.771, 5.986], [3.148, 3.468, 6.338], [2.521, 4.906, 6.935], [3.492, 4.919, 9.864], [9.131, 2.957, 9.384], [8.872, 0.766, 11.842], [10.146, 6.097, 10.925], [9.177, 3.29, 12.602], [0.741, 9.818, 11.718], [2.433, 5.795, 10.641], [6.763, 8.739, 13.991], [5.266, 1.859, 12.418], [4.399, 2.02, 8.231], [7.486, 9.611, 6.178], [3.988, 2.106, 9.798], [4.962, 0.226, 12.319], [3.355, 0.682, 10.244], [9.925, 10.04, 13.957], [7.993, 0.663, 6.036], [10.472, 0.589, 6.421], [8.596, 8.468, 5.763], [8.166, 2.244, 11.904], [7.577, 6.192, 10.24], [9.773, 7.464, 6.319], [3.448, 8.718, 5.275], [9.188, 4.302, 8.449], [4.334, 10.079, 10.936], [3.411, 1.947, 6.934], [6.909, 7.375, 13.062], [0.634, 7.739, 5.43], [0.227, 3.124, 11.985], [2.069, 1.305, 7.592], [3.342, 8.9, 11.415], [1.118, 7.727, 19.566], [10.267, 0.327, 12.564], [1.168, 6.665, 10.964], [7.866, 2.805, 10.407], [2.666, 6.396, 6.227], [0.243, 10.16, 8.816], [9.117, 8.414, 10.138], [3.052, 3.375, 10.084], [1.097, 4.327, 12.441], [9.349, 5.873, 6.246], [5.909, 7.484, 11.704], [1.973, 8.936, 12.31], [1.2, 7.889, 9.887], [8.902, 1.745, 8.315], [5.58, 9.779, 9.946], [9.834, 4.478, 6.96], [4.994, 5.327, 10.328], [8.798, 7.019, 10.92], [10.45, 2.886, 10.351], [1.863, 9.152, 7.115], [10.144, 7.732, 7.896], [6.03, 9.548, 5.405], [9.42, 3.087, 6.155], [0.948, 4.583, 7.109], [9.185, 1.55, 6.714], [3.348, 5.159, 8.292], [5.997, 6.604, 10.319], [7.209, 9.273, 7.74], [2.166, 7.961, 6.001], [5.18, 2.349, 10.885], [10.425, 8.622, 9.206], [6.71, 6.042, 13.855], [1.078, 0.036, 7.476], [4.611, 9.432, 7.584], [5.838, 8.989, 8.538], [5.655, 7.423, 8.927], [3.524, 0.874, 19.328], [1.072, 7.571, 15.427], [2.191, 4.27, 23.176], [3.675, 4.305, 19.4], [6.494, 6.096, 17.621], [4.63, 0.761, 23.226], [10.574, 0.982, 17.7], [6.377, 4.245, 19.516], [2.226, 2.524, 21.219], [8.833, 4.196, 19.239], [2.19, 0.77, 23.172], [7.443, 7.765, 23.177], [1.054, 0.772, 19.449], [6.068, 4.264, 21.703], [0.819, 4.267, 21.7], [8.736, 6.013, 22.8], [1.086, 4.337, 19.565], [7.85, 2.421, 19.065], [6.795, 9.305, 17.214], [10.289, 7.692, 17.443], [8.915, 7.688, 15.821], [4.633, 4.263, 23.227], [6.067, 0.762, 21.704], [9.88, 0.766, 23.228], [2.384, 9.49, 13.774], [2.228, 9.515, 21.218], [6.486, 2.331, 17.56], [9.883, 4.265, 23.226], [9.704, 9.872, 16.681], [1.407, 9.212, 17.462], [10.199, 2.518, 21.41], [4.335, 7.751, 15.806], [4.912, 0.848, 15.819], [8.734, 9.513, 22.802], [10.204, 9.518, 21.413], [4.951, 2.513, 21.413], [7.65, 9.518, 19.129], [1.278, 2.775, 17.537], [7.478, 6.016, 21.217], [10.202, 6.016, 21.407], [1.286, 6.062, 17.476], [2.442, 5.997, 19.178], [6.363, 7.821, 19.544], [10.278, 4.242, 17.62], [8.733, 2.515, 22.803], [4.952, 9.512, 21.41], [7.479, 9.51, 21.22], [7.442, 4.267, 23.173], [2.192, 7.764, 23.17], [4.964, 0.877, 17.915], [2.228, 6.012, 21.214], [8.011, 9.475, 15.511], [1.387, 0.888, 15.945], [4.953, 6.013, 21.41], [0.816, 0.769, 21.703], [6.306, 0.685, 19.529], [9.226, 6.001, 17.727], [3.66, 7.681, 19.259], [2.533, 9.436, 19.112], [2.514, 2.675, 19.133], [9.884, 7.763, 23.223], [8.929, 8.021, 18.978], [0.819, 7.764, 21.698], [6.071, 7.762, 21.703], [3.483, 6.012, 22.799], [3.482, 2.514, 22.802], [4.632, 7.762, 23.227], [7.82, 6.05, 19.145], [3.484, 9.512, 22.801], [7.476, 2.513, 21.22], [7.439, 0.764, 23.173], [5.09, 7.723, 17.766], [2.725, 6.474, 15.906], [3.904, 2.646, 17.489], [4.538, 2.408, 13.718], [4.631, 9.529, 14.486], [3.909, 5.908, 17.531], [7.668, 0.915, 15.219], [4.167, 9.548, 17.787], [9.245, 2.456, 17.511], [1.436, 7.385, 12.423], [8.886, 0.597, 19.067], [2.674, 2.68, 15.352], [6.224, 2.228, 15.233], [2.421, 4.896, 14.947], [6.832, 2.148, 12.837], [7.766, 5.627, 15.708], [10.799, 5.577, 14.043], [9.85, 4.527, 15.721], [5.923, 4.088, 15.88], [5.224, 4.265, 17.841], [0.937, 9.635, 15.311]]}, "run_times": ["melt and quench of 2 cells with the learned potential PET-MAD, 64 runs (164 atoms): 1,963 to 5,732 s each on 4 vCPUs (AMD EPYC, Intel Xeon).", "r²SCAN relaxation, 127 runs (164 atoms): 104 to 916 s each on 16 vCPUs (AMD EPYC, Intel Xeon).", "HSE06 single point, 4 runs (164 atoms): 477 to 692 s each on 16 vCPUs (AMD EPYC, Intel Xeon)."]}